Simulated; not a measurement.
{"formula": "Sm2MnGa6", "space_group": "Fm-3m", "property": "Raman spectrum", "method": {"name": "harmonic modes at Γ, from force constants by displacements in r²SCAN", "program": "Our DFT code, with our own scripts for the modes and their symmetries", "known_error": "In our tests on 8 metals, half of 23 measured Raman lines were met within 2.1%, but three were 13 to 15% off."}, "notes": ["The lines' areas aren't calculated.", "Scattering by magnons is left out.", "The k-points can move a metal's low modes far: in our tests a denser mesh raised one by half in one metal, and made a large imaginary one real in another.", "Our tests of these vibrations against measurement had no crystal with a partly filled 4f shell in the core.", "The remaining notes are on the crystal's structure and ground state.", "Sm is calculated as trivalent, with its 4f electrons held in the core, so their moment and levels are left out. Its PAW file is pslibrary's, regenerated with an added f projector that was set by agreement with VASP.", "r²SCAN can give a metal moments that are too large, or that the real one lacks, and can choose the wrong order."], "caution": "Some of these results are doubtful; see the notes after them.", "values": {"lines_allowed_by_symmetry": 4, "strongest_line_cm-1": null, "strongest_line_percent_of_area": null, "strongest_line_efficiency_1e-9_per_cm_per_sr": null, "total_efficiency_1e-9_per_cm_per_sr": null, "lines": [{"frequency_cm-1": 90, "symmetry": "T2g", "kinetic_energy_and_motion": "Sm 77%, Ga 23%"}, {"frequency_cm-1": 155, "symmetry": "Eg", "kinetic_energy_and_motion": "Ga 100%"}, {"frequency_cm-1": 184, "symmetry": "T2g", "kinetic_energy_and_motion": "Ga 77%, Sm 23%"}, {"frequency_cm-1": 218, "symmetry": "A1g", "kinetic_energy_and_motion": "Ga 100%"}], "optical_modes_by_where_symmetry_allows_them": {"Raman": "A1g + Eg + 2T2g", "infrared": "3T1u", "neither Raman nor infrared": "T1g + T2u"}}, "structure": {"cell": {"a": 8.806}, "sites": [["Sm", "8c", 0.25, 0.25, 0.25], ["Mn", "4a", 0, 0, 0], ["Ga", "24e", 0.2842, 0, 0]], "relaxed_in": "r²SCAN", "starting_structure": "a calculated one from the Materials Project"}, "ground_state": {"method": "r²SCAN", "program": "our DFT code", "energy_above_hull_meV_per_atom": 0, "magnetic_order_without_4f_moments": "ferromagnetic"}, "notes_on_the_results": {"notes": ["In r²SCAN the crystal has no gap, so any laser would be in resonance.", "A separate calculation of its harmonic spectrum, by frozen waves, found no imaginary mode at its own wavevectors."]}, "run_times": {"this_property": ["Our DFT code, r²SCAN finite-difference Γ-point phonons with their ground state (9 atoms, 8×8×8 k-mesh, spin-polarised): 3.3 min on 16 vCPUs (Intel Xeon)."]}}